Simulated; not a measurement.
{"conductor": "Ru (hcp)", "boundary": "(41-54) twin boundary", "disorientation_deg": 55, "series": ["The resistance of grain boundaries in Ru (hcp): twins by 180° about the boundary's normal", "The resistance of the (41-54) twin boundary in hcp conductors"], "method": "Landauer transmission at zero bias between two semi-infinite perfect crystals, from plane-wave PAW DFT in our DFT code, in r²SCAN, PBEsol and LAK (the meta-GGA of Lebeda, Aschebrock and Kümmel), all on one structure. The junction's potential comes from a slab of 214 atoms, with about 15 Å or more of each crystal, k-points that span 38 Å or more, a Gaussian smearing of 0.1 eV and no search for lower electronic states. The program then solved that slab again with Fermi–Dirac occupations at 300 K, on k-points that it chose for an error of 1% in the resistance (128 inequivalent ones in r²SCAN, where the table of runs counts the first run's). Each crystal's potential comes from a bulk run of its own. The plane waves fade out smoothly around 450 eV in r²SCAN, 360 eV in PBEsol and 570 eV in LAK. The conductance per area, G, is averaged over the electrons' energies at 300 K, with the atoms at rest, and is summed over 332 inequivalent k-points in r²SCAN, which the program refined. With G₁ and G₂ the perfect crystals' ballistic conductances, the specific resistance is 1/G − (1/G₁ + 1/G₂)/2, a formula that takes the arriving electrons' directions to be randomised. 1 fΩ m² is 10⁻¹⁵ Ω m².", "structure_found_by": "The clean boundary is flat, ordered and at 0 K. 664 trials on interatomic potentials, ranked by the learned potential PET-MAD, proposed its forms. r²SCAN relaxed the best in a periodic bicrystal, whose boundaries are about 13 Å apart, and this is the lowest that ended soundly, or the simplest that ties with it. It was then set between two perfect crystals at r²SCAN's lattice, which were held at the offset of that bicrystal's grains, and r²SCAN relaxed the 19 Å between them again, in a slab with about 7 Å or more of each.", "tests": "On 15 ordered grain boundaries in 11 conductors, 25 Å of each crystal in the slab changed the resistance by at most 0.5%. Relaxing a region about 10 Å thicker around each of those boundaries changed its resistance by at most 2%. As a second code, SIESTA with TBtrans repeated 200 of our smaller ordered boundaries in PBEsol, on the same structures and by the same formula. Of those, 95 had a guest, and 183 were drawn at random. It gave no result on 2 more. Our DFT code's whole resistance differed from SIESTA's by a median 1.3%, and by at most 20%.", "lab_check": "This method missed its lab check. As a share of what measured polycrystals show for each boundary crossed, which is itself uncertain by up to twofold, the median resistance of clean coincidence boundaries was about 90% in Al, 20% in Cu and 20% in Ni. Against less certain measurements it was about 50% in Au and 80% in Mo. Aluminium's coherent twin resisted 9 times as much as in its one measurement, in each of two programs. Earlier studies by this method missed too, as real boundaries in bulk metals resisted more than the calculated ones.", "results": {"r²SCAN": {"specific_resistance_fOhm_m2": 0.624, "conductance_per_fOhm_m2": 0.803, "perfect_crystal's_ballistic_conductance_per_fOhm_m2": 1.61, "percent_of_channels_reflected": 50.1, "program's_estimate_of_the_k_sum's_error_in_the_conductance_percent": 0.8}, "PBEsol": {"specific_resistance_fOhm_m2": 0.623, "conductance_per_fOhm_m2": 0.8017, "perfect_crystal's_ballistic_conductance_per_fOhm_m2": 1.6, "percent_of_channels_reflected": 49.9, "program's_estimate_of_the_k_sum's_error_in_the_conductance_percent": 0.9}, "LAK": {"specific_resistance_fOhm_m2": 0.632, "conductance_per_fOhm_m2": 0.7991, "perfect_crystal's_ballistic_conductance_per_fOhm_m2": 1.61, "percent_of_channels_reflected": 50.5, "program's_estimate_of_the_k_sum's_error_in_the_conductance_percent": 0.8}}, "range_across_methods_as_percent_of_their_mean": 1.4, "resistivity_that_one_such_boundary_across_a_line_every_10_nm_would_add_uOhm_cm": {"r²SCAN": 6.24, "PBEsol": 6.23, "LAK": 6.32}, "copper_calculated_likewise": {"boundary": "Σ5 (210)[001] symmetric tilt boundary", "specific_resistance_fOhm_m2": {"r²SCAN": 0.142, "PBEsol": 0.14, "LAK": 0.146}, "this_boundary's_over_that": {"r²SCAN": 4.4, "PBEsol": 4.4, "LAK": 4.3}}, "the_boundary": {"about": "In r²SCAN, for the clean boundary in the periodic bicrystal. A bond joins atoms within 3.24 Å. An atom is disturbed if its neighbours lie, as a root mean square, over a tenth of the shortest bond from their places in either grain.", "lattice_constants_A": [2.704, 2.704, 4.262], "energy_J_m2": 2.171, "excess_volume_A3_per_A2": 0.29, "repeat's_area_A2": 58.6, "the_boundary's_plane_is": "no mirror or glide plane", "disturbed_atoms_per_nm2": 30.7, "net_bonds_missing_per_nm2": 18.8, "shortest_distances_A": {"bicrystal": {"Ru–Ru": 2.32}, "bulk": {"Ru–Ru": 2.64}}}, "its_electrons": {"method": "r²SCAN", "percent_reflected_at_0.15_eV_below_the_Fermi_level_at_it_and_0.15_eV_above": [50, 50, 51], "least_and_most_Bader_charge_e": {"between_the_crystals": {"Ru": [-0.05, 0.02]}, "in_the_lower_crystal": {"Ru": 0.0}}}, "structure": {"repeat_in_the_plane_A": [[5.0477, 0.0, 0.0], [0.7019, 11.6047, 0.0]], "lower_crystal": {"fills_the_heights_below_A": 3.253, "vectors_A": [[5.0477, 0.0, 0.0], [0.7019, 11.6047, 0.0], [-0.7243, 2.5642, 0.4608]], "atoms_A": [["Ru", 2.692, 9.373, 6.248], ["Ru", 1.617, 7.395, 7.63]]}, "atoms_between_A": [["Ru", 4.494, 7.53, 3.483], ["Ru", 2.695, 5.596, 3.485], ["Ru", 3.766, 10.095, 3.939], ["Ru", 1.967, 8.162, 3.946], ["Ru", 2.345, 1.047, 4.404], ["Ru", 1.241, 10.718, 4.407], ["Ru", 1.621, 3.616, 4.865], ["Ru", 4.867, 1.677, 4.87], ["Ru", 0.894, 6.189, 5.324], ["Ru", 4.147, 4.244, 5.316], ["Ru", 5.215, 8.747, 5.792], ["Ru", 3.418, 6.824, 5.788], ["Ru", 4.496, 11.302, 6.265], ["Ru", 2.69, 9.38, 6.254], ["Ru", 3.07, 2.264, 6.7], ["Ru", 1.265, 0.319, 6.704], ["Ru", 2.347, 4.839, 7.144], ["Ru", 0.55, 2.888, 7.155], ["Ru", 4.877, 5.485, 7.619], ["Ru", 1.616, 7.423, 7.648], ["Ru", 0.887, 9.96, 8.111], ["Ru", 4.129, 8.044, 8.108], ["Ru", 4.538, 0.867, 8.548], ["Ru", 3.406, 10.556, 8.597], ["Ru", 3.785, 3.511, 8.983], ["Ru", 2.025, 1.527, 8.986], ["Ru", 3.07, 6.067, 9.413], ["Ru", 1.257, 4.152, 9.439], ["Ru", 0.538, 6.661, 9.919], ["Ru", 2.329, 8.61, 10.03], ["Ru", 4.885, 9.272, 10.464], ["Ru", 1.623, 11.152, 10.476], ["Ru", 0.213, 2.126, 10.692], ["Ru", 3.434, 0.094, 10.888], ["Ru", 2.715, 2.74, 11.218], ["Ru", 4.456, 4.755, 11.32], ["Ru", 1.964, 5.416, 11.656], ["Ru", 3.81, 7.306, 11.678], ["Ru", 5.542, 10.483, 12.831], ["Ru", 4.195, 1.5, 12.837], ["Ru", 1.667, 0.812, 12.839], ["Ru", 0.87, 3.324, 12.845], ["Ru", 1.281, 7.769, 12.993], ["Ru", 3.025, 9.75, 13.179], ["Ru", 3.801, 7.216, 13.997], ["Ru", 1.981, 5.348, 14.064], ["Ru", 4.462, 4.7, 14.393], ["Ru", 2.712, 2.716, 14.48], ["Ru", 3.427, 0.095, 14.794], ["Ru", 0.206, 2.099, 14.996], ["Ru", 4.861, 9.223, 15.164], ["Ru", 1.628, 11.125, 15.199], ["Ru", 2.321, 8.591, 15.603], ["Ru", 0.544, 6.642, 15.752], ["Ru", 1.253, 4.113, 16.27], ["Ru", 3.072, 6.033, 16.296], ["Ru", 2.016, 1.493, 16.7], ["Ru", 3.781, 3.474, 16.717], ["Ru", 3.403, 10.528, 17.088], ["Ru", 4.528, 0.843, 17.153], ["Ru", 0.885, 9.921, 17.549], ["Ru", 4.119, 8.019, 17.574], ["Ru", 1.603, 7.382, 18.054], ["Ru", 4.87, 5.447, 18.078], ["Ru", 0.54, 2.853, 18.539], ["Ru", 2.339, 4.806, 18.554], ["Ru", 1.262, 0.278, 18.983], ["Ru", 3.062, 2.227, 18.993], ["Ru", 2.679, 9.344, 19.426], ["Ru", 4.49, 11.264, 19.422], ["Ru", 3.413, 6.793, 19.899], ["Ru", 5.206, 8.717, 19.892], ["Ru", 4.14, 4.211, 20.375], ["Ru", 0.888, 6.157, 20.363], ["Ru", 4.86, 1.64, 20.823], ["Ru", 1.615, 3.581, 20.828], ["Ru", 1.233, 10.684, 21.28], ["Ru", 2.338, 1.011, 21.284], ["Ru", 1.959, 8.13, 21.742], ["Ru", 3.76, 10.06, 21.747], ["Ru", 2.687, 5.561, 22.205], ["Ru", 4.485, 7.495, 22.205]], "upper_crystal": {"fills_the_heights_above_A": 22.436, "vectors_A": [[-5.0477, 0.0, 0.0], [-0.7019, -11.6047, 0.0], [0.7243, -2.5642, 0.4608]], "atoms_A": [["Ru", 3.058, 2.232, 18.98], ["Ru", 4.133, 4.21, 20.363]]}}, "run_times": ["r²SCAN relaxation between two leads, in our DFT code (142 atoms): 21 s on one H200.", "r²SCAN transmission in our DFT code (214 atoms): 1,728 s on one H200.", "PBEsol transmission in our DFT code (214 atoms): 653 s on one H200.", "LAK transmission in our DFT code (214 atoms): 4,590 s on one H200."]}